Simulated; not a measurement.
{"formula": "CuNi2Mn3(PO4)6", "space_group": "P1", "property": "relaxed structure and formation energy", "method": {"name": "r²SCAN+U (U = 2.4 eV on Ni and 1.7 eV on Mn)", "program": "dft", "known_error": "On oxides and halides with a U in our tests, it missed measured formation enthalpies by 0.03 eV per atom and volumes by 1% on average. Its competing phases and elements may have used any of our builds. Put on one zero, their energies agreed within 0.13 meV per atom in nine of ten, but about one magnetic run in fifty ended in another state."}, "notes": ["A learned potential took the relaxation's first steps, and DFT finished it. No distortion of lower symmetry was looked for, except any that an order of spins or orbitals brings, so the crystal may be unstable against one.", "The hull is built from a list of measured and predicted phases of these elements, in the same method. Most of those were relaxed by a learned potential and then loosely by DFT, which in a few left the potential's cell as it was.", "The energies of the metals with a U, and of O₂, F₂ and Cl₂, each have a shift that is fitted to measured formation enthalpies.", "The states at the Fermi level are averaged over about 0.1 eV.", "A label such as Ni1 counts that element's sites, in the structure's order.", "The formation energy is relative to fcc Cu, Ni's fitted energy, Mn's fitted energy, black P (measured enthalpies usually start from red P or else from white P, which lies higher) and O₂'s fitted energy.", "r²SCAN binds monovalent Cu in oxides too weakly against divalent Cu and the metal, by about 0.1 eV for each Cu atom in our test against measurement. So it makes Cu₂O unstable against CuO and Cu, though the real one is stable.", "r²SCAN+U can choose the wrong magnetic order, or give one to a crystal that really has none.", "With a U, an order of the d orbitals can distort a crystal far more than it really does."], "caution": "Some of these results are doubtful; see the notes after them.", "values": {"formation_energy_eV_per_atom": -2.051, "energy_above_hull_meV_per_atom": 54, "band_gap_eV": 0.0, "states_at_fermi_level_per_eV_per_atom": 0.13, "unenhanced_sommerfeld_coefficient_mJ_per_K2_per_mol_of_atoms": 0.3, "density_g_per_cm3": 3.68, "volume_Å3_per_atom": 11.48, "magnetic_order": "ferrimagnetic", "kind_of_order_is_decided_in_this_method": false, "net_moment_μB_per_formula_unit": 12.0, "dimensions_of_bonding": 3, "is_polar": true, "nearest_neighbours_Å": {"P–O": 1.5, "Mn–O": 1.84, "Cu–O": 1.91, "Ni–O": 2.05}, "neighbours": {"Cu": "6 O at 1.91 to 2.06 Å [CuO₆ octahedron, angles 79 to 102°]", "Ni1 and Ni2": "6 O at 2.05 to 2.16 Å", "Mn1 and Mn2": "6 O at 1.84 to 1.94 Å [MnO₆ octahedron, angles 79 to 97°]", "Mn3": "6 O at 1.87 to 2.13 Å [MnO₆ octahedron, uneven bonds, angles 78 to 99°]", "P1, P2, P3, P4, P5 and P6": "4 O at 1.50 to 1.57 Å", "O1, O4, O8, O9, O12, O13, O16, O17 and O21": "1 P at 1.50 to 1.53 Å and 1 Mn at 1.84 to 1.97 Å (P–O–Mn 150 to 155°)", "O2, O6, O10, O11, O14, O15, O18, O19 and O23": "1 P at 1.53 to 1.57 Å, 1 Mn at 1.91 to 2.13 Å and 1 Ni at 2.05 to 2.16 Å", "O3, O7 and O22": "1 P at 1.54 Å, 1 Cu at 1.99 to 2.06 Å and 1 Ni at 2.07 to 2.12 Å", "O5, O20 and O24": "1 P at 1.50 Å and 1 Cu at 1.91 to 1.93 Å (P–O–Cu 148 to 149°)"}, "shortest_distances_of_other_pairs_Å": {"Cu–Ni": 2.84, "Ni–Mn": 2.85}, "lowest_mixture_of_other_formulas": [{"formula": "MnPO4", "space_group": "P2_1/c", "share_of_atoms": 0.5, "formation_energy_eV_per_atom": -2.34, "structure_is_by_analogy": true}, {"formula": "CuNiP2O7", "space_group": "P-1", "share_of_atoms": 0.306, "formation_energy_eV_per_atom": -2.01, "structure_is_by_analogy": true}, {"formula": "Ni2P2O7", "space_group": "P2_1/c", "share_of_atoms": 0.153, "formation_energy_eV_per_atom": -2.1, "structure_is_from": "the Materials Project"}, {"formula": "O2", "share_of_atoms": 0.042}], "energy_above_that_mixture_meV_per_atom": 54}, "structure": {"cell": {"a": 8.244, "b": 8.302, "c": 8.367, "alpha": 60.47, "beta": 61.11, "gamma": 61.23}, "sites": [["Cu", "1a", 0, 0, 0], ["Ni", "1a", 0.1399, 0.1408, 0.141], ["Ni", "1a", 0.6408, 0.6415, 0.6394], ["Mn", "1a", 0.2801, 0.2836, 0.2819], ["Mn", "1a", 0.4971, 0.5006, 0.5002], ["Mn", "1a", 0.7774, 0.7849, 0.7852], ["P", "1a", 0.0991, 0.6797, 0.3881], ["P", "1a", 0.1837, 0.6008, 0.8908], ["P", "1a", 0.3881, 0.1023, 0.6806], ["P", "1a", 0.5949, 0.8938, 0.188], ["P", "1a", 0.6805, 0.3926, 0.1043], ["P", "1a", 0.8901, 0.1848, 0.6012], ["O", "1a", 0.0214, 0.6335, 0.8312], ["O", "1a", 0.0541, 0.2014, 0.3988], ["O", "1a", 0.1008, 0.8785, 0.2238], ["O", "1a", 0.1424, 0.5219, 0.3164], ["O", "1a", 0.1635, 0.7603, 0.9424], ["O", "1a", 0.1976, 0.3975, 0.0586], ["O", "1a", 0.2252, 0.0994, 0.8772], ["O", "1a", 0.254, 0.6313, 0.4702], ["O", "1a", 0.3204, 0.1437, 0.5203], ["O", "1a", 0.3885, 0.5708, 0.7293], ["O", "1a", 0.3915, 0.0595, 0.2066], ["O", "1a", 0.4689, 0.2568, 0.6345], ["O", "1a", 0.52, 0.3254, 0.1397], ["O", "1a", 0.5479, 0.9, 0.6967], ["O", "1a", 0.5692, 0.7294, 0.3932], ["O", "1a", 0.6188, 0.8365, 0.0323], ["O", "1a", 0.6339, 0.4674, 0.2604], ["O", "1a", 0.6959, 0.556, 0.9016], ["O", "1a", 0.727, 0.389, 0.573], ["O", "1a", 0.7571, 0.949, 0.162], ["O", "1a", 0.8301, 0.0215, 0.6355], ["O", "1a", 0.8786, 0.2298, 0.0983], ["O", "1a", 0.8971, 0.6945, 0.5422], ["O", "1a", 0.9452, 0.1617, 0.7595]], "relaxed_in": "r²SCAN+U (U = 2.4 eV on Ni and 1.7 eV on Mn)", "before_relaxation": {"source": "a calculated one from the Materials Project", "space_group": "R3", "cell": {"a": 8.512, "c": 20.56}, "sites": [["Cu", "3a", 0, 0, 0], ["Ni", "3a", 0, 0, 0.141], ["Ni", "3a", 0, 0, 0.6428], ["Mn", "3a", 0, 0, 0.2845], ["Mn", "3a", 0, 0, 0.501], ["Mn", "3a", 0, 0, 0.7849], ["P", "9b", 0.0006, 0.2918, 0.8929], ["P", "9b", 0.0435, 0.6673, 0.0601], ["O", "9b", 0.0068, 0.1983, 0.8305], ["O", "9b", 0.0071, 0.8094, 0.331], ["O", "9b", 0.0185, 0.1798, 0.5645], ["O", "9b", 0.0225, 0.8363, 0.0684], ["O", "9b", 0.1357, 0.4606, 0.6228], ["O", "9b", 0.1438, 0.6691, 0.1222], ["O", "9b", 0.1712, 0.4852, 0.8855], ["O", "9b", 0.1734, 0.6914, 0.3867]]}}, "notes_on_the_results": {"notes": ["The crystal's relaxation began in space group R3 with 36 atoms in the primitive cell, and didn't keep that symmetry.", "Through its 6 O, Cu shares a face with 1 Ni, and corners with 6 P. Through its 6 O, Ni1 shares faces with 1 Cu and 1 Mn, and corners with 6 P. Through its 6 O, Ni2 shares faces with 2 Mn, and corners with 6 P. Through its 6 O, each Mn shares a face with 1 Ni, and corners with 6 P. Through its 4 O, each P shares corners with 1 Cu, 2 Ni and 3 Mn.", "No other structure of this formula was found to lie lower.", "The magnetic order is undecided, since the lowest states are too close to rank with confidence.", "Occupations of the d shells' natural orbitals, out of 1 for each spin, with U = 1.7 eV on Mn and 2.4 eV on Ni: Ni1, majority 1.00 × 3, 0.99 × 2 and minority 1.00 × 2, 0.99, 0.11, 0.10; Ni2, majority 1.00 × 4, 0.99 and minority 1.00 × 2, 0.99, 0.11, 0.10; Mn1, majority 0.99 × 3, 0.48, 0.45 and minority 0.29 × 2, 0.15, 0.14, 0.11; Mn2, majority 0.99 × 3, 0.46, 0.45 and minority 0.30, 0.29, 0.15 × 2, 0.11. Other sites are left out.", "The electrons with a U may settle in several states, and this is the lowest that a search found in this cell. The orbitals with a U have less symmetry than the starting structure, and the atoms were free to follow.", "Its Fermi level lies about 0.3 eV above a gap of about 0.7 eV, with 1 electron between them for every 36 atoms.", "The crystal comes out as a metal with its U, which suits insulators: a U favours moments, and an order of charges or orbitals that would open a gap can be missed."]}, "run_times": {"relaxation_and_ground_state": ["The learned potential PET-OMat, first guess at the structure, which DFT may not use (36 atoms): 16 s on 4 vCPUs (AMD EPYC).", "r²SCAN+U single point, 2 runs (36 atoms, 3×3×3 k-mesh, spin-polarised): 43 to 53 s each on 16 vCPUs (AMD EPYC).", "r²SCAN+U search for the lowest filling of the orbitals, 3 runs (36 atoms, spin-polarised, light settings): from 74 s (8 k-points) to 21 min (9 k-points) on 4 vCPUs (AMD EPYC), summing to 32 min.", "r²SCAN+U single point, 72 runs (spin-polarised): from 17 s (36 atoms, 3×3×3 k-mesh, light settings) to 5.4 min (72 atoms, 108 k-points) on 16 vCPUs, summing to 79 min.", "r²SCAN+U relaxation, 10 runs (spin-polarised): from 2.6 min (72 atoms, 24 k-points, 7 steps) to 8.2 min (36 atoms, 5×5×5 k-mesh, 15 steps) on 16 vCPUs, summing to 56 min.", "r²SCAN+U single point with band energies, 2 runs (36 atoms, 6×6×6 k-mesh, spin-polarised): 2.0 min (bands at 7 k-points) and 5.0 min (bands at 260 k-points) on 16 vCPUs (AMD EPYC).", "Together these used 41 vCPU-hours."]}}